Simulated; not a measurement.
{"formula": "Bi3Mn4O12(NO3)", "space_group": "P312", "property": "orbital make-up of the electronic states", "method": {"name": "r²SCAN+U+rVV10 (U = 1.7 eV on Mn), with Löwdin's projections of the states", "program": "our DFT code", "known_error": "In our tests on eleven compounds of Cr to Ni, VASP's U, which acts on other orbitals than our DFT code's, gave the d states 1 to 9 points more of the valence edge, in one made the lowest empty state another band's, and moved the d states' centre up by up to 0.4 eV and the anion's p down by up to 0.6 in the five where those were compared, while another choice of orbitals often changes a share by 10 to 60% of itself."}, "notes": ["Our DFT code projects the states on free atoms' orbitals, made orthogonal by Löwdin's method, and our own script averages over energy, so counts and shares are approximate.", "A shell's centre is the mean energy of the middle 80% of its filled states, over all its element's atoms, and its marks are the means around their 10% and 90% points. Its count includes its share of the bonds, so a formally empty shell has one too.", "What a shell has below the lowest energy that is counted, as in the 2s bands of N, O and F, is left out, so its count can be short.", "Energies are from the valence-band top, and states are counted down to −12 eV, or −17 for Bi 6s. A shell may have gaps between its marks, so its centre is a mean and needn't be a level. Weight in a distant band can pull a mark far out, and the centre too.", "The U lowers the filled states of the shell that it acts on and raises the empty ones, so these figures depend on its size.", "The shares of the highest filled and the lowest empty state are means over any states that are degenerate with them. Those within 0.3 eV can differ, since a flatter band nearby can outweigh that state.", "The rest of the states lies in shells that aren't named, such as most elements' outer s, or in no orbital, as between the atoms. Most metals' empty p shells aren't projected on, so their neighbours' counts and shares take in part of that weight.", "These states are calculated without spin–orbit coupling, which would split Bi 6p.", "The remaining notes are on the crystal's structure and ground state.", "In our tests on oxides, the gap in r²SCAN with a U missed measured ones by 0.5 eV on average, and was about as often too wide as too narrow.", "With spin–orbit coupling a gap in r²SCAN+U+rVV10 is usually too narrow, so it needn't be nearer the real one than the gap without.", "r²SCAN+U+rVV10 can choose the wrong magnetic order, or give one to a crystal that really has none."], "caution": "The crystal's structure or ground state is in some doubt; see the notes after the results.", "structure": {"cell": {"a": 4.961, "c": 13.038}, "sites": [["Bi", "1a", 0, 0, 0], ["Bi", "2g", 0, 0, 0.3565], ["Mn", "2h", "1/3", "2/3", 0.1862], ["Mn", "2i", "2/3", "1/3", 0.1866], ["N", "1d", "1/3", "2/3", 0.5], ["O", "3k", 0.4792, 0.5208, 0.5], ["O", "6l", 0.0008, 0.3634, 0.7297], ["O", "6l", 0.3763, 0.0003, 0.1093]], "relaxed_in": "r²SCAN+U+rVV10 (U = 1.7 eV on Mn)", "starting_structure": "a calculated one from the Materials Project"}, "values": {"filled_shells": {"Bi 6s": {"electrons_per_atom": 1.7, "centre_eV": -8.7, "lower_mark_eV": -10.5, "upper_mark_eV": -1.8}, "Bi 6p": {"electrons_per_atom": 1.3, "centre_eV": -4.43, "lower_mark_eV": -6.8, "upper_mark_eV": -2.0}, "Mn 3d": {"electrons_per_atom": 4.8, "centre_eV": -4.46, "lower_mark_eV": -6.5, "upper_mark_eV": -1.7}, "N 2p": {"electrons_per_atom": 1.8, "centre_eV": -9.1, "lower_mark_eV": -9.7, "upper_mark_eV": -8.3}, "O 2p": {"electrons_per_atom": 4.9, "centre_eV": -3.58, "lower_mark_eV": -7.1, "upper_mark_eV": -1.4}}, "shares_within_0.3_eV_of_the_valence_band_top_percent": {"O 2p": 71, "Bi 6s": 18, "Mn 3d": 6, "Bi 6p": 1, "the rest": 4}, "shares_within_0.3_eV_of_the_conduction_band_bottom_percent": {"Mn 3d": 53, "O 2p": 25, "Bi 6p": 11, "N 2p": 1, "the rest": 9}, "shares_of_the_highest_filled_state_percent": {"O 2p": 74, "Bi 6s": 19, "Bi 6p": 2, "Mn 3d": 1, "the rest": 4}, "shares_of_the_lowest_empty_state_percent": {"Mn 3d": 55, "O 2p": 25, "Bi 6p": 11, "the rest": 10}}, "ground_state": {"method": "r²SCAN+U+rVV10", "program": "our DFT code", "energy_above_hull_meV_per_atom": 0, "magnetic_order": "antiferromagnetic"}, "notes_on_the_results": {"notes": ["The remaining notes are on the crystal's structure and ground state.", "The crystal's relaxation began in space group P3 with 23 atoms in the primitive cell, and ended within 0.03 Å of the higher symmetry of space group P312.", "The ground state's band edges weren't searched for again with spin–orbit coupling, so its gap with that may be too wide."]}, "run_times": {"this_property": ["Our DFT code, r²SCAN+U+rVV10 single point with density of states (46 atoms, 45 k-points, 420-point k-mesh for the density of states, spin-polarised): 15 min on 16 vCPUs (AMD EPYC)."]}}